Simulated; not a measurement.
{"formula": "Ni5Pt3", "space_group": "Cmmm", "property": "Bader charges", "method": {"name": "r²SCAN, with Bader's analysis of the density", "program": "our DFT code", "known_error": "In our tests on over 100 crystals, our DFT code's and VASP's mean charges of an element differed by 0.01 e in the median, and by about 0.3 e at most, in perchlorates, where our DFT code's match a calculation with all the electrons."}, "notes": ["Sites are numbered by element in the order of the structure's list, and are given only where an element's atoms differ by 0.05 e or more.", "A Bader charge is not an oxidation state: in a salt it's usually smaller, and in an alloy it also counts how the atoms share the space.", "Our own script averages the atoms' charges, and gives any maximum of the density on a bond between two like atoms of a non-metal or metalloid to those atoms.", "Electrons between the atoms, as in an electride, count as an atom's unless the density has a maximum there.", "The values leave out spin–orbit coupling.", "The remaining notes are on the crystal's structure and ground state.", "r²SCAN can give a metal moments that are too large, or that the real one lacks, and can choose the wrong order."], "structure": {"cell": {"a": 7.197, "b": 7.467, "c": 3.736}, "sites": [["Ni", "2a", 0, 0, 0], ["Ni", "4e", 0.25, 0.25, 0], ["Ni", "4h", 0.2504, 0, 0.5], ["Pt", "2b", 0.5, 0, 0], ["Pt", "4j", 0, 0.2387, 0.5]], "relaxed_in": "r²SCAN", "starting_structure": "a calculated one from the Alexandria database"}, "values": {"mean_charges_e": {"Ni": 0.32, "Pt": -0.53}, "charges_of_unlike_sites_e": {"Ni1": 0.24, "Ni2": 0.34, "Ni3": 0.34, "Pt1": -0.44, "Pt2": -0.57}, "mean_basin_volumes_Å3": {"Ni": 10.2, "Pt": 16.4}}, "ground_state": {"method": "r²SCAN", "program": "our DFT code", "energy_above_hull_meV_per_atom": 13, "magnetic_order": "ferromagnetic"}, "run_times": {"this_property": ["Our DFT code, r²SCAN single point with Bader charges (8 atoms, 900 k-points, spin-polarised): 36 s on 16 vCPUs (AMD EPYC)."]}}